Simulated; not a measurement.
{"formula": "KCa2PuO6", "space_group": "R3", "property": "electric field gradients and quadrupole couplings", "method": {"name": "r²SCAN+U (U = 1 eV on Pu)", "program": "dft", "known_error": "In our tests on 74 crystals, none a known magnet or with a U, 83 quadrupole couplings lay typically 10% from the measured ones, but small ones can be far off, and in four salts with nearly degenerate d orbitals Fe's Mössbauer splittings were mostly 1.6 to 3 times too large."}, "notes": ["The gradients are for atoms at rest. Vzz is the tensor's principal value of largest size. A coupling is the size of eQVzz/h, for the isotope's tabulated quadrupole moment Q (Stone, IAEA, INDC(NDS)-0833, 2021). A site's number counts its element's sites in the structure's order.", "Spin–orbit coupling is left out, which can move the gradients at and beside Pu. In our tests it moved some heavy elements' by next to nothing, and Bi's in Bi₂Se₃ by over half.", "The gradients are those of the magnetic state, whose order, uneven filling of the orbitals or slight distortion can give a site a gradient or an asymmetry that the structure's symmetry forbids. Where it makes a site's atoms differ, the largest is given. An NQR line leaves out the hyperfine field of that order, which would split it.", "The remaining notes are on the crystal's structure and ground state.", "With spin–orbit coupling a gap in r²SCAN+U is usually too narrow, so it needn't be nearer the real one than the gap without.", "r²SCAN+U can choose the wrong magnetic order, or give one to a crystal that really has none."], "caution": "The crystal's structure or ground state is in some doubt; see the notes after the results.", "values": {"sites": {"K": {"Vzz_1e21_V_per_m2": 2.14, "asymmetry": 0.0, "Vzz_axis": "along c", "isotope": "39K", "quadrupole_coupling_size_MHz": 3.12, "highest_NQR_line_MHz": 1.56}, "Ca1": {"Vzz_1e21_V_per_m2": 2.95, "asymmetry": 0.0, "isotope": "43Ca", "quadrupole_coupling_size_MHz": 2.91, "highest_NQR_line_MHz": 0.624}, "Ca2": {"Vzz_1e21_V_per_m2": -0.043, "asymmetry": 0.0, "isotope": "43Ca", "quadrupole_coupling_size_MHz": 0.043, "highest_NQR_line_MHz": 0.009}, "Pu": {"Vzz_1e21_V_per_m2": null}, "O1": {"Vzz_1e21_V_per_m2": 4.87, "asymmetry": 0.12, "isotope": "17O", "quadrupole_coupling_size_MHz": 3.01, "highest_NQR_line_MHz": 0.901}, "O2": {"Vzz_1e21_V_per_m2": 5.25, "asymmetry": 0.28, "isotope": "17O", "quadrupole_coupling_size_MHz": 3.25, "highest_NQR_line_MHz": 0.961}}}, "structure": {"cell": {"a": 5.892, "c": 15.699}, "sites": [["K", "3a", 0, 0, 0], ["Ca", "3a", 0, 0, 0.211], ["Ca", "3a", 0, 0, 0.7309], ["Pu", "3a", 0, 0, 0.5261], ["O", "9b", 0.0406, 0.3674, 0.1268], ["O", "9b", 0.0899, 0.7015, 0.2725]], "relaxed_in": "r²SCAN+U (U = 1 eV on Pu)", "starting_structure": "a calculated one from the Alexandria database"}, "ground_state": {"method": "r²SCAN+U", "program": "dft", "energy_above_hull_meV_per_atom": 50, "magnetic_order": "ferromagnetic", "kind_of_order_is_decided_in_this_method": false}, "notes_on_the_results": {"notes": ["In 10²¹ V/m², Vzz comes out as +7.97 (asymmetry 0.00) at Pu. That isn't given as a value, since the f shell may be partly filled, and this calculation can't be relied on for which of its orbitals are filled.", "The remaining notes are on the crystal's structure and ground state.", "The ground state's moments on plutonium are the spins alone, without the orbital moments that spin–orbit coupling brings. The real moments on plutonium, and their order, may be quite different, or they may vanish.", "The magnetic order is undecided, since the lowest states are too close to rank with confidence.", "The electrons with a U may settle in several states, and this is the lowest that a search found in this cell."]}, "run_times": {"this_property": ["r²SCAN+U single point with electric field gradients (10 atoms, 392 k-points, spin-polarised): 31 s on 16 vCPUs (Intel Xeon)."]}}